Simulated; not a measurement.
{"series": "the reactions of one O vacancy (at O95, a vacancy of O) in a stack of amorphous Al₂O₃ on amorphous InGaZnO₄, by the reagent", "what_changes": "the reagent", "about": "These values are gathered from the members' own records, and the series may have further members that aren't given here. A pair of members is compared in the methods that have both. The methods disagree on it if two put it in opposite orders, each by more than any stated margin, and it's otherwise too close to tell if one is within that margin. Signs are counted likewise. A percentage is null where the mean size is within the margin. Agreement between methods doesn't show that they're right.", "quantities": [{"quantity": "the barrier from the start, in eV", "methods_and_checks": ["Plane-wave PAW DFT, with waves that fade out about a cutoff of 510 eV and end at 561, the one k-point (¼, ¼, ¼) and 0.01 eV of Gaussian smearing. A learned potential proposed each route, and r²SCAN and HSE06 each relaxed its ends and its elastic band, unless a member's note says otherwise. The other hybrids are single points on HSE06's path, and the other functionals on r²SCAN's. Each member has its own lowest route, so the partner atoms can differ, as well as what the series changes. A route has a start and an end. Each is this route's own local minimum, with the reactants or the products side by side, and their lowest form can lie well under it. Against 10 measured activation energies of H₂'s reaction with dangling bonds and of the H's loss, with zero-point terms, HSE06 was 0.35 eV off on average (16% of their size). That missed our marks, but beat predicting no change between like cases. The others' mean misses were: HISS 0.36 eV (17%), r²SCAN 0.39 eV (18%). At the Si and Ge of a channel, its barriers counted from H₂ in the gas were on average 0.33 eV too low (21%), and its energies to free an H atom 0.48 eV too high (18%). Some of the measured barriers count from H₂ dissolved in the oxide, which could move that first error by 0.1 eV (6%) either way. Those are all in Si, SiGe, SiC or SiO₂, and no other material's, passivant's or step's energy was checked."], "members": [{"member": "H that leaves", "note": "The step is H in the O vacancy → the vacancy + H on a nearby anion, in a cell of charge +1.", "HSE06": 1.6, "HISS": 1.95, "r²SCAN": 1.54}, {"member": "a proton that strips its H", "note": "The step is H in the O vacancy + H on a nearby anion → the vacancy + H₂, in a cell of charge +2. In r²SCAN another route's start, with the reactants placed otherwise, lies 1.08 eV under this one's, so the barrier from there is that much higher. The two paths differ in whether In38–O138 changes, so some of the functionals' spread may come from that.", "HSE06": 0.36, "HISS": 0.48, "r²SCAN": 0.18}], "agreement": {"margin": 0.05, "all methods": {"on_each_member's_sign": {"agree": 2, "disagree": 0}, "on_each_pair's_order": {"agree": 1, "disagree": 0}}, "HISS against HSE06": {"on_each_member's_sign": {"agree": 2, "disagree": 0}, "on_each_pair's_order": {"agree": 1, "disagree": 0}, "mean_difference": 0.235, "mean_absolute_difference_as_percent_of_the_mean_size": 24.0, "mean_absolute_difference_in_changes_between_members_as_percent_of_their_mean_size": 18.5}, "r²SCAN against HSE06": {"on_each_member's_sign": {"agree": 2, "disagree": 0}, "on_each_pair's_order": {"agree": 1, "disagree": 0}, "mean_difference": -0.12, "mean_absolute_difference_as_percent_of_the_mean_size": 12.2, "mean_absolute_difference_in_changes_between_members_as_percent_of_their_mean_size": 9.7}}}, {"quantity": "the reverse barrier, in eV", "methods_and_checks": [{"for": ["H that leaves", "a proton that strips its H"], "about": "Plane-wave PAW DFT, with waves that fade out about a cutoff of 510 eV and end at 561, the one k-point (¼, ¼, ¼) and 0.01 eV of Gaussian smearing. A learned potential proposed each route, and r²SCAN and HSE06 each relaxed its ends and its elastic band, unless a member's note says otherwise. The other hybrids are single points on HSE06's path, and the other functionals on r²SCAN's. Each member has its own lowest route, so the partner atoms can differ, as well as what the series changes. A route has a start and an end. Each is this route's own local minimum, with the reactants or the products side by side, and their lowest form can lie well under it. Against 10 measured activation energies of H₂'s reaction with dangling bonds and of the H's loss, with zero-point terms, HSE06 was 0.35 eV off on average (16% of their size). That missed our marks, but beat predicting no change between like cases. The others' mean misses were: HISS 0.36 eV (17%), r²SCAN 0.39 eV (18%). At the Si and Ge of a channel, its barriers counted from H₂ in the gas were on average 0.33 eV too low (21%), and its energies to free an H atom 0.48 eV too high (18%). Some of the measured barriers count from H₂ dissolved in the oxide, which could move that first error by 0.1 eV (6%) either way. Those are all in Si, SiGe, SiC or SiO₂, and no other material's, passivant's or step's energy was checked."}, {"for": ["H₂"], "about": "Plane-wave PAW DFT, with waves that fade out about a cutoff of 510 eV and end at 561, the one k-point (¼, ¼, ¼) and 0.01 eV of Gaussian smearing. A learned potential proposed each route, and r²SCAN and HSE06 each relaxed its ends and its elastic band, unless a member's note says otherwise. The other hybrids are single points on HSE06's path, and the other functionals on r²SCAN's. Each member has its own lowest route, so the partner atoms can differ, as well as what the series changes. A route has a start and an end. Each is this route's own local minimum, with the reactants or the products side by side, and their lowest form can lie well under it. A site alone was relaxed once from the clean stack's structure, with no search for lower forms. Against 10 measured activation energies of H₂'s reaction with dangling bonds and of the H's loss, with zero-point terms, HSE06 was 0.35 eV off on average (16% of their size). That missed our marks, but beat predicting no change between like cases. The others' mean misses were: HISS 0.36 eV (17%), r²SCAN 0.39 eV (18%). At the Si and Ge of a channel, its barriers counted from H₂ in the gas were on average 0.33 eV too low (21%), and its energies to free an H atom 0.48 eV too high (18%). Some of the measured barriers count from H₂ dissolved in the oxide, which could move that first error by 0.1 eV (6%) either way. Those are all in Si, SiGe, SiC or SiO₂, and no other material's, passivant's or step's energy was checked."}], "members": [{"member": "H that leaves", "note": "The step is H in the O vacancy → the vacancy + H on a nearby anion, in a cell of charge +1.", "HSE06": 1.47, "HISS": 1.51, "r²SCAN": 1.35}, {"member": "H₂", "note": "The step is the O vacancy + H₂ → 2 H on its cations. The two paths differ in whether In37–O68 and Zn60–O81 change, so some of the functionals' spread may come from that.", "HSE06": 1.1, "HISS": 1.55, "r²SCAN": 0.79, "r²SCAN+rVV10": 0.75, "RPBE": 0.54}, {"member": "a proton that strips its H", "note": "The step is H in the O vacancy + H on a nearby anion → the vacancy + H₂, in a cell of charge +2. In r²SCAN another route's start, with the reactants placed otherwise, lies 1.08 eV under this one's, so the barrier from there is that much higher. The two paths differ in whether In38–O138 changes, so some of the functionals' spread may come from that.", "r²SCAN": 0.51}]}, {"quantity": "the reaction energy, in eV", "methods_and_checks": ["Plane-wave PAW DFT, with waves that fade out about a cutoff of 510 eV and end at 561, the one k-point (¼, ¼, ¼) and 0.01 eV of Gaussian smearing. A learned potential proposed each route, and r²SCAN and HSE06 each relaxed its ends and its elastic band, unless a member's note says otherwise. The other hybrids are single points on HSE06's path, and the other functionals on r²SCAN's. Each member has its own lowest route, so the partner atoms can differ, as well as what the series changes. A route has a start and an end. Each is this route's own local minimum, with the reactants or the products side by side, and their lowest form can lie well under it. Against 10 measured activation energies of H₂'s reaction with dangling bonds and of the H's loss, with zero-point terms, HSE06 was 0.35 eV off on average (16% of their size). That missed our marks, but beat predicting no change between like cases. The others' mean misses were: HISS 0.36 eV (17%), r²SCAN 0.39 eV (18%). At the Si and Ge of a channel, its barriers counted from H₂ in the gas were on average 0.33 eV too low (21%), and its energies to free an H atom 0.48 eV too high (18%). Some of the measured barriers count from H₂ dissolved in the oxide, which could move that first error by 0.1 eV (6%) either way. Those are all in Si, SiGe, SiC or SiO₂, and no other material's, passivant's or step's energy was checked."], "members": [{"member": "H that leaves", "note": "The step is H in the O vacancy → the vacancy + H on a nearby anion, in a cell of charge +1.", "HSE06": 0.13, "HISS": 0.43, "r²SCAN": 0.19}, {"member": "a proton that strips its H", "note": "The step is H in the O vacancy + H on a nearby anion → the vacancy + H₂, in a cell of charge +2. In r²SCAN another route's start, with the reactants placed otherwise, lies 1.08 eV under this one's, so the barrier from there is that much higher. The two paths differ in whether In38–O138 changes, so some of the functionals' spread may come from that.", "HSE06": -0.32, "HISS": -0.48, "r²SCAN": -0.33}], "agreement": {"margin": 0.05, "all methods": {"on_each_member's_sign": {"agree": 2, "disagree": 0}, "on_each_pair's_order": {"agree": 1, "disagree": 0}}, "HISS against HSE06": {"on_each_member's_sign": {"agree": 2, "disagree": 0}, "on_each_pair's_order": {"agree": 1, "disagree": 0}, "mean_difference": 0.07, "mean_absolute_difference_as_percent_of_the_mean_size": 102.2, "mean_absolute_difference_in_changes_between_members_as_percent_of_their_mean_size": 102.2}, "r²SCAN against HSE06": {"on_each_member's_sign": {"agree": 2, "disagree": 0}, "on_each_pair's_order": {"agree": 1, "disagree": 0}, "mean_difference": 0.025, "mean_absolute_difference_as_percent_of_the_mean_size": 15.6, "mean_absolute_difference_in_changes_between_members_as_percent_of_their_mean_size": 15.6}}}]}